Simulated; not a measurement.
{"formula": "Sr2TaNbO6", "space_group": "Fm-3m", "property": "plasma frequency and Fermi velocity", "method": {"name": "r²SCAN", "program": "The DFT code and BoltzTraP2 26.3.1", "known_error": "In our tests on 28 metals, its plasma frequencies missed the measured ones by 13% in the median and were mostly too high, most of all in the magnets Fe and FeSn, at 1.7 and 2.6 times the measured."}, "notes": ["BoltzTraP2 interpolated the bands from 145 irreducible k-points. The sums over the Fermi surface are at 300 K, without spin–orbit coupling. The plasma frequency is Drude's, unscreened. All electrons are taken to have one mean free path λ, which isn't calculated. Correlations that make electrons heavier are left out."], "values": {"plasma_frequency_eV": 4.86, "rms_fermi_velocity_1e5_m_per_s": 7.08, "resistivity_times_mean_free_path_1e-16_ohm_m2": 14.7}, "structure": {"cell": {"a": 8.073}, "sites": [["Sr", "8c", 0.25, 0.25, 0.25], ["Ta", "4a", 0, 0, 0], ["Nb", "4b", 0.5, 0.5, 0.5], ["O", "24e", 0.2481, 0, 0]], "relaxed_in": "r²SCAN", "starting_structure": "a calculated one from the Alexandria database"}, "ground_state": {"method": "r²SCAN", "program": "dft", "energy_above_hull_meV_per_atom": 47, "magnetic_order": "none"}, "notes_on_the_results": {"notes": ["On their own k-mesh, these sums have 0.24 states per eV and atom at the Fermi level."]}, "run_times": {"this_property": ["r²SCAN single point with band energies, 3 runs (10 atoms, 7×7×7 k-mesh): from 6 s (bands at 29 k-points) to 15 s (bands at 145 k-points) on 4 vCPUs, summing to 28 s.", "r²SCAN single point with band energies, 2 runs (10 atoms, 7×7×7 k-mesh, bands at 320 k-points): 6 to 9 s each on 16 vCPUs.", "BoltzTraP2, band interpolation and Boltzmann transport, 3 runs (10 atoms, 3 bands): from 5 s (29 irreducible k-points) to 6 s (145 irreducible k-points) on 4 vCPUs (AMD EPYC), summing to 16 s.", "Together these used 6.9 vCPU-minutes."]}}